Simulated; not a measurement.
{"formula": "Nb2FePd", "space_group": "P4/mmm", "property": "magnetic ordering temperature, exchange couplings and magnons", "method": {"name": "r²SCAN linear response, with a classical Monte Carlo", "program": "The DFT code and UppASD 6.0.2"}, "notes": ["The spins are turned slightly, with all the electrons free to relax, and the energy is mapped on E = −Σ J e·e over pairs of unit vectors, so a positive J favours parallel spins.", "The model leaves out anisotropy, which can hold a collinear order against a small gain.", "The Curie–Weiss temperature is much rougher than an ordering temperature, and can have the wrong sign where couplings compete.", "A coupling's neighbours are the number of such pairs that an atom of its first site has, on average.", "The remaining notes are on the crystal's structure and ground state.", "r²SCAN puts the magnetic metals Cr, Fe and Co too low in energy beside many of their compounds, so one that has been made can seem unstable, most of all where that element is among its competing phases.", "r²SCAN can give a metal moments that are too large, or that the real one lacks, and can choose the wrong order."], "caution": "Some of these results are doubtful; see the notes after them.", "values": {"curie_temperature_K": null, "mean_field_temperature_K": null, "curie_weiss_temperature_K": 265, "model_keeps_the_order": false, "magnon_bandwidth_meV": null, "mean_spins_with_what_they_induce_μB": {"Fe": 1.47}, "chief_couplings": [{"pair": "Fe–Fe", "distance_Å": 2.88, "neighbours": 4, "J_meV": 0.14}, {"pair": "Fe–Fe", "distance_Å": 4.08, "neighbours": 4, "J_meV": -6.3}, {"pair": "Fe–Fe", "distance_Å": 5.77, "neighbours": 4, "J_meV": 14.6}, {"pair": "Fe–Fe", "distance_Å": 6.45, "neighbours": 8, "J_meV": 2.0}, {"pair": "Fe–Fe", "distance_Å": 7.41, "neighbours": 2, "J_meV": -0.9}, {"pair": "Fe–Fe", "distance_Å": 8.46, "neighbours": 8, "J_meV": 0.6}, {"pair": "Fe–Fe", "distance_Å": 9.39, "neighbours": 8, "J_meV": 0.7}, {"pair": "Fe–Fe", "distance_Å": 9.82, "neighbours": 16, "J_meV": 0.44}]}, "structure": {"cell": {"a": 2.883, "c": 7.412}, "sites": [["Nb", "2g", 0, 0, 0.2252], ["Fe", "1c", 0.5, 0.5, 0], ["Pd", "1d", 0.5, 0.5, 0.5]], "relaxed_in": "r²SCAN", "starting_structure": "a calculated one from the Alexandria database"}, "ground_state": {"method": "r²SCAN", "program": "dft", "energy_above_hull_meV_per_atom": 95, "magnetic_order": "ferromagnetic"}, "notes_on_the_results": {"notes": ["In this calculation it is a metal. The moment on Nb (0.13 μB) counts as induced, and not as a spin. Induced moments are by Hirshfeld's partitioning.", "All of one atom's couplings add up to: Fe +68.4 meV. The model fades them out between 12 and 24 Å, and each sum is of the faded ones, though the chief couplings are given whole.", "Cooled in UppASD, the model ends in a spiral or canted state, 12 meV per spin below this order. That gain is 25.9% of the cooled state's energy. In that state the Fe–Fe pairs at 4.08 Å that are parallel in this order have a mean cosine of −1.00, and the Fe–Fe pairs at 6.45 Å that are parallel in this order have a mean cosine of 0.00.", "In a classical Monte Carlo (UppASD) the cooled state orders at 249 K, against 357 K in mean field. Since that state isn't the collinear order that was calculated, neither of its temperatures is given as a value. Couplings from small turns may not hold so far from the calculated order, so they suggest only that turning some spins would lower it. In one direction its order has next to no stiffness, since its layers or chains are hardly coupled or since couplings cancel, and a lone layer or chain of such spins never quite orders. So the Monte Carlo's figure is only an estimate: the temperature at which the order spreads across the finite sample that was simulated, or across one of its layers. Whether and where the real crystal orders would depend on its anisotropy and on quantum fluctuations, which are left out.", "The response is on a k-mesh of 2,023 points, with a smearing of 0.1 eV.", "A metal's distant couplings converge slowly. In our test on 142 metals of up to 16 atoms, by the force theorem, a k-mesh 1.5 times as fine, with the couplings faded out by 36 Å, changed the mean-field temperature by a median 1%. It changed those stiffnesses and magnon speeds that we would give as values by a median 3%, and one in ten by over 14%, and it reversed the order's stability against small turns in 9 of the metals."]}, "run_times": {"this_property": ["r²SCAN single point (4 atoms, 256 k-points, spin-polarised, light settings): 3 s on 4 vCPUs (AMD EPYC).", "r²SCAN single point with exchange couplings (4 atoms, 2,023 k-points, spin-polarised): 5.5 min on 4 vCPUs (Intel Xeon).", "UppASD, classical Heisenberg Monte Carlo temperature scan with the model's ground state (1 spin and 469 couplings per cell, supercells of some thousands of spins): 25 min on 2 vCPUs (AMD EPYC).", "Together these used 72 vCPU-minutes."]}}